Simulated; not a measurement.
{"formula": "HfTi2Fe3", "space_group": "P4/mmm", "property": "magnetocrystalline anisotropy and orbital moments", "method": {"name": "r²SCAN with spin–orbit coupling, in the projected form, by second variation, summed by tetrahedra", "program": "dft", "known_error": "On 20 ferromagnetic metals in our tests, given their measured structures and orders, it had the measured easy direction for 16 and the anisotropy constant within a factor of two for 10, but another order can reverse its sign. r²SCAN has no unique form for spins that can tilt. On 60 random magnets with small cells, in the DFT code but with smearing, older PAW data and coarser k-meshes, the spin–orbit part in its multicollinear form, which we trust less, differed from the projected form's by a median of 21%, and had the other sign for 6. In the projected form, second variation came within 10% of self-consistent runs for 56 of the 58 of those that had both."}, "notes": ["The anisotropy is for 0 K, and includes the dipolar energy. We haven't tested the orbital moments against measurements.", "The remaining notes are on the crystal's structure and ground state.", "r²SCAN puts the magnetic metals Cr, Fe and Co too low in energy beside many of their compounds, so one that has been made can seem unstable, most of all where that element is among its competing phases.", "r²SCAN can give a metal moments that are too large, or that the real one lacks, and can choose the wrong order."], "caution": "Some of these results are doubtful; see the notes after them.", "structure": {"cell": {"a": 3.012, "c": 9.006}, "sites": [["Hf", "1a", 0, 0, 0], ["Ti", "2g", 0, 0, 0.3387], ["Fe", "1d", 0.5, 0.5, 0.5], ["Fe", "2h", 0.5, 0.5, 0.1782]], "relaxed_in": "r²SCAN", "starting_structure": "a calculated one from the Alexandria database"}, "values": {"anisotropy_constant_MJ_per_m3": 0.018, "anisotropy_energy_meV_per_magnetic_atom": 0.0094, "easy_axis": "c", "direction_is_clear_of_the_k_point_error": false, "orbital_moments_μB": {"spins along c": {"Ti": -0.008, "Fe1": 0.016, "Fe2": 0.004}, "spins along [110]": {"Ti": -0.008, "Fe1": 0.015, "Fe2": 0.001}}}, "ground_state": {"method": "r²SCAN", "program": "dft", "energy_above_hull_meV_per_atom": 54, "magnetic_order": "antiferromagnetic", "kind_of_order_is_decided_in_this_method": false}, "notes_on_the_results": {"notes": ["In the calculated order, spins are parallel out to 8.52 Å, and opposed in all of the Fe1–Fe1 pairs at 9.01 Å and in none at 9.04 Å. An element's sites are numbered as they come in the structure. The real crystal's pattern can be another.", "Spin–orbit coupling is added to the collinear state by second variation. In r²SCAN the spin moments within atomic spheres are Ti ±0.31, Fe1 ±1.12, Fe2 ±0.04 μB. The magnetic atoms are taken to be those of Fe1.", "The easy axis comes out as c. Spins at right angles to it, along [110], cost 0.0094 meV per magnetic atom more, so K = 0.0184 MJ/m³, to within about 0.0389 from the k-points and how they are summed. K is too near its error, so which direction is easier isn't settled.", "In meV per magnetic atom, the energy along [110] less that along c is made of +0.0122 from spin–orbit coupling in second variation with smearing, +0.0006 from removing the smearing and −0.0034 from the dipolar fields between the atoms (without a sample's shape). Half the change in each element's spin–orbit energy is Hf +0.0449, Ti −0.0024, Fe −0.0355. That splits what two elements cause together equally between them, and would add up to the first part if second order were exact.", "Orbital moments are means over a site's atoms, projected on orthogonalised (Löwdin) atomic orbitals, in second variation, and positive where parallel to the atom's spin.", "The elements' parts nearly cancel, so second variation may be far off a self-consistent result.", "The dipolar part is summed over the spin density of the run without spin–orbit coupling. It leaves out each atom's field on itself, taking an atom to be all the points that lie nearest to it. With touching spheres as the atoms, it would be −0.0024 meV per magnetic atom, in place of −0.0034.", "In its projected form, r²SCAN sees the spin density only along the direction that is being tested, so a tilt of the spins away from that direction has no exchange field.", "The finest k-mesh has 1,936 points. The directions' energies are summed on it by tetrahedra, which have no smearing but converge more slowly with the k-mesh. The density, the spin and orbital moments and the elements' shares have a Gaussian smearing of 0.1 eV. The PAW data and the cutoff, of 561 eV, are the defaults of the DFT code.", "The remaining notes are on the crystal's structure and ground state.", "The magnetic order is undecided, since the lowest states are too close to rank with confidence."]}, "run_times": {"this_property": ["r²SCAN single point (12 atoms, 242 k-points, spin-polarised): 48 s on 4 vCPUs (Intel Xeon).", "NumPy and SciPy, dipolar sum over the spin density: 8 s on 4 vCPUs (Intel Xeon).", "r²SCAN single point with force-theorem magnetic anisotropy, continued from the converged state, 2 runs (12 atoms, 242 k-points, spin-polarised): 2.6 min and 5.8 min (1,936-point k-mesh for the non-self-consistent bands) on 4 vCPUs (Intel Xeon).", "Together these used 37 vCPU-minutes."]}}